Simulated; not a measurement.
{"step": "H in the O vacancy → the vacancy + H on a nearby anion, in a cell of charge +1", "site": "a vacancy of O", "place": "5.2 Å into the amorphous Al₂O₃ from interface 1, amorphous ZrO₂ under amorphous Al₂O₃", "stack": "amorphous ZrO₂ on amorphous Al₂O₃", "series": ["the reactions of one O vacancy (at O186, a vacancy of O) in a stack of amorphous ZrO₂ on amorphous Al₂O₃, by the reagent", "the step H in the O vacancy → the vacancy + H on a nearby anion, in a cell of charge +1, at the O vacancy of amorphous Al₂O₃ in a stack of amorphous ZrO₂ on amorphous Al₂O₃, by its depth at interface 1, amorphous ZrO₂ under amorphous Al₂O₃"], "model": "The clean cell has 250 atoms and is 11.0 × 11.0 Å in the plane. It repeats 12 Å of amorphous ZrO₂ and 11 Å of amorphous Al₂O₃, with no vacuum. The periodic stack has 12 Å of amorphous ZrO₂ and 11 Å of amorphous Al₂O₃, with two abrupt interfaces and no hydrogen. Both glasses were melted and quenched together, with walls to keep their cations from mixing, on the learned potential NEP89, and then annealed on the learned potential PET-MAD, while a restraint kept the layers from polarising along the normal. This one was chosen from 8 that r²SCAN relaxed, by their energies, gaps, built-in fields and odd coordinations. It was made with Hf, of which Zr then replaced all. r²SCAN aged it by keeping whichever of 294 local disturbances lowered it, and relaxed its atoms and its period at a fixed area. The glass rearranged a little on that replacement, with atoms moving by up to 1.3 Å. It is one model of many possible local structures.", "method": "Plane-wave PAW DFT in our DFT code, with waves that fade out about a cutoff of 510 eV and end at 561, the one k-point (¼, ¼, ¼) and 0.01 eV of Gaussian smearing. A model of springs sketched routes for this step, with its possible partners and the sides from which they meet. A learned potential followed those, and proposed 4 routes. The meta-GGA r²SCAN took a single point at each one's top, and relaxed the ends of each, with all atoms free in a fixed lattice. It ran a climbing-image nudged elastic band of five inner images on 2 of them, and the one with about the lowest top is given, with a preference for the named bonds and for low ends. The screened hybrid HSE06 then relaxed that route's ends and band again. The values in the double range-separated hybrid HISS are single points on HSE06's structures. A charge's periodic images are removed by this study's own solution of Komsa and Pasquarello's model for layered dielectrics. A band edge is the bulk's in the same functional, lined up by the potential in its layer. Every functional's start, top and end were solved with a search for lower electronic states. This is one step at one site of one model, and another mechanism can be lower. The energies have no vibrations, tunnelling or temperature.", "known_errors": "Against 10 measured activation energies of H₂'s reaction with dangling bonds and of the H's loss, with zero-point terms, HSE06 was 0.35 eV off on average (16% of their size). That missed our marks, but beat predicting no change between like cases. The others' mean misses were: HISS 0.36 eV (17%), r²SCAN 0.39 eV (18%). At the Si and Ge of a channel, its barriers counted from H₂ in the gas were on average 0.33 eV too low (21%), and its energies to free an H atom 0.48 eV too high (18%). Some of the measured barriers count from H₂ dissolved in the oxide, which could move that first error by 0.1 eV (6%) either way. Those are all in Si, SiGe, SiC or SiO₂, and no other material's, passivant's or step's energy was checked. In 162 cases drawn at random, a wider search from another seed found a top over 0.1 eV lower in r²SCAN for 11, by up to 1.05 eV (65% of its barrier). In 124 cases, VASP's r²SCAN barrier on the same structures differed by 0.01 eV on average (0.9%).", "notes": ["The two paths differ in whether O96–Al146 changes, so some of the functionals' spread may come from that."], "conventions": "The reaction energy is the end's less the start's. Each is this route's own local minimum, with the reactants or the products side by side, and their lowest form can lie well under it. Atoms keep their numbers in the clean stack, but for added ones and the site's own H, which follow those, and z runs across the layers. Each near atom is given in one periodic image, so a bond may cross the cell's edge. An IAO charge is an atom's charge in our DFT code's intrinsic atomic orbitals. This thin cell's gap is wider than the bulk's, so it can hold a carrier on atoms that it would leave in a thick layer.", "bonds_in_HSE06": {"broken": ["O96–Al146", "O116–Al123", "Al149–O224", "Al157–H251", "Al164–H251"], "formed": ["O116–Al149", "Al157–Al164", "O224–H251"]}, "barrier_eV": {"HSE06": 1.46, "HISS": 1.68, "r²SCAN": 1.49}, "reverse_barrier_eV": {"HSE06": 1.1, "HISS": 1.24, "r²SCAN": 0.87}, "reaction_energy_eV": {"HSE06": 0.36, "HISS": 0.44, "r²SCAN": 0.63}, "agreement_of_the_functionals": {"spread_of_the_barrier": "0.22 eV, or 15% of HSE06's barrier", "all_give_the_reaction_energy_one_sign": true}, "paths": {"HSE06": {"distance_along_it_angstrom": [0.0, 0.63, 1.3, 1.85, 2.35, 2.92, 3.43], "uncorrected_energy_eV": [0.0, 0.35, 1.46, 1.03, 0.83, 0.43, 0.4], "lengths_angstrom": {"O96–Al146": [2.12, 2.19, 2.2, 2.23, 2.27, 2.4, 2.66], "O116–Al123": [2.12, 2.12, 2.13, 2.14, 2.27, 2.57, 2.63], "O116–Al149": [2.87, 2.84, 2.74, 2.66, 2.22, 1.84, 1.82], "Al149–O224": [1.83, 1.86, 1.97, 2.18, 2.57, 2.91, 2.96], "Al149–H251": [2.32, 2.19, 2.04, 2.2, 2.43, 2.64, 2.66], "Al157–Al164": [3.12, 3.04, 2.92, 2.87, 2.84, 2.77, 2.75], "Al157–H251": [1.74, 1.8, 2.01, 2.23, 2.28, 2.31, 2.33], "Al164–H251": [1.78, 1.8, 2.16, 2.51, 2.56, 2.56, 2.56], "O224–H251": [2.48, 2.05, 1.3, 0.99, 0.98, 0.98, 0.98]}}, "r²SCAN": {"distance_along_it_angstrom": [0.0, 0.46, 0.88, 1.34, 1.91, 2.57, 3.09], "uncorrected_energy_eV": [0.0, 0.16, 0.78, 1.5, 1.16, 0.85, 0.67], "lengths_angstrom": {"O116–Al123": [2.1, 2.09, 2.1, 2.11, 2.1, 2.35, 2.61], "O116–Al149": [2.88, 2.88, 2.83, 2.76, 2.7, 2.0, 1.83], "Al149–O224": [1.83, 1.84, 1.9, 1.99, 2.2, 2.68, 2.89], "Al149–H251": [2.27, 2.18, 2.07, 2.0, 2.16, 2.46, 2.59], "Al157–Al164": [3.11, 3.07, 2.99, 2.92, 2.88, 2.8, 2.76], "Al157–H251": [1.75, 1.77, 1.86, 2.02, 2.24, 2.27, 2.31], "Al164–H251": [1.78, 1.77, 1.9, 2.19, 2.54, 2.53, 2.55], "O224–H251": [2.48, 2.21, 1.81, 1.29, 0.99, 0.99, 0.99]}}}, "hydrogen's_vibrations_in_r²SCAN": {"moving_atoms_with_all_others_held": ["H251"], "harmonic_modes_per_cm": {"start": [782, 1111, 1487], "top": ["1228i", 1107, 1325], "end": [907, 1026, 3051]}, "zero_point_energy_to_add_eV": {"barrier": {"H": -0.059, "D": -0.042}, "reverse_barrier": {"H": -0.158, "D": -0.112}, "reaction_energy": {"H": 0.099, "D": 0.07}}}, "rates": {"about": "Estimates as (kT/h) exp(−barrier/kT), with any zero-point term above, and with no entropy or tunnelling. They are for atoms that already lie as at that end, so the supply of a reactant isn't in them. A barrier under 0.15 eV has none, nor has a path with no top between its ends, or an end that is held or that lies over a dip. The isotope ratio is from the harmonic partition functions of the modes above. An error of 0.1 eV is a factor of 18 at 125 °C, and of 6 at 400 °C.", "forward at 125 °C": {"log10_per_second": {"HSE06": -4.8, "HISS": -7.6, "r²SCAN": -5.2}, "spread_in_decades": 2.8, "rate_over_that_with_D_for_every_moving_H": 1.8}, "forward at 400 °C": {"log10_per_second": {"HSE06": 2.7, "HISS": 1.0, "r²SCAN": 2.4}, "spread_in_decades": 1.7, "rate_over_that_with_D_for_every_moving_H": 1.6}, "reverse at 125 °C": {"log10_per_second": {"HSE06": 1.0, "HISS": -0.8, "r²SCAN": 3.9}, "spread_in_decades": 4.7, "rate_over_that_with_D_for_every_moving_H": 4.0}, "reverse at 400 °C": {"log10_per_second": {"HSE06": 6.1, "HISS": 5.0, "r²SCAN": 7.8}, "spread_in_decades": 2.8, "rate_over_that_with_D_for_every_moving_H": 2.4}}, "electrons_in_HSE06": {"gap of amorphous ZrO₂, eV": 5.06, "start": {"iao_charges": {"H251": -0.25, "Al164": 1.31, "Al157": 1.32, "Al149": 1.33, "O224": -0.91}, "localised orbitals over the valence edge of amorphous ZrO₂": [{"eV": 5.34, "spin": "both", "filling": 0.0, "largest_shares": {"H251": 0.12, "Al164": 0.08, "Al157": 0.07, "Zr11": 0.03}}]}, "top": {"iao_charges": {"H251": 0.14, "Al164": 1.07, "Al157": 1.13, "Al149": 1.31, "O224": -0.83}, "localised orbitals over the valence edge of amorphous ZrO₂": [{"eV": 0.55, "spin": "both", "filling": 1.0, "largest_shares": {"H251": 0.24, "O224": 0.23, "Al157": 0.11, "Al164": 0.11}}]}, "end": {"iao_charges": {"H251": 0.34, "Al164": 0.95, "Al157": 0.95, "Al149": 1.33, "O224": -0.78}, "localised orbitals over the valence edge of amorphous ZrO₂": [{"eV": 1.4, "spin": "both", "filling": 1.0, "largest_shares": {"Al157": 0.25, "Al164": 0.24, "H251": 0.16, "O185": 0.05}}]}}, "ends_in_HSE06": {"start": [{"atom": "H251", "bonds_angstrom": {"Al157": 1.745, "Al164": 1.783}, "bond_angles_degrees": [124.0]}, {"atom": "Al164", "bonds_angstrom": {"O185": 1.699, "O182": 1.714, "O80": 1.737, "H251": 1.783}, "bond_angles_degrees": [95.2, 101.3, 103.9, 110.0, 116.2, 131.1]}, {"atom": "Al157", "bonds_angstrom": {"O243": 1.735, "H251": 1.745, "O73": 1.745, "O69": 1.784}, "bond_angles_degrees": [89.8, 103.6, 111.5, 111.8, 116.7, 121.5]}, {"atom": "Al149", "bonds_angstrom": {"O223": 1.744, "O188": 1.792, "O224": 1.832, "O119": 1.975}, "bond_angles_degrees": [90.1, 91.8, 92.6, 108.9, 133.0, 148.8]}, {"atom": "O224", "bonds_angstrom": {"Al163": 1.83, "Al149": 1.832, "Al137": 1.888}, "bond_angles_degrees": [93.7, 131.0, 132.3]}], "end": [{"atom": "H251", "bonds_angstrom": {"O224": 0.979}}, {"atom": "Al164", "bonds_angstrom": {"O185": 1.751, "O182": 1.786, "O80": 1.807, "Al157": 2.751}, "bond_angles_degrees": [87.9, 93.1, 100.4, 101.0, 106.1, 157.3]}, {"atom": "Al157", "bonds_angstrom": {"O243": 1.798, "O73": 1.827, "O69": 1.84, "Al164": 2.751}, "bond_angles_degrees": [81.0, 85.7, 104.2, 111.3, 125.6, 130.0]}, {"atom": "Al149", "bonds_angstrom": {"O223": 1.743, "O188": 1.792, "O119": 1.796, "O116": 1.821}, "bond_angles_degrees": [84.1, 86.2, 103.5, 121.3, 124.0, 131.1]}, {"atom": "O224", "bonds_angstrom": {"H251": 0.979, "Al163": 1.803, "Al137": 1.847}, "bond_angles_degrees": [102.1, 112.8, 117.4]}]}, "near_atoms_in_HSE06_angstrom": {"start": {"H251": [0.45, 1.03, -0.28], "O224": [-0.2, -1.36, -0.17], "Al157": [-1.09, 1.45, -0.98], "Al149": [1.48, -0.98, -0.79], "Al164": [1.02, 1.61, 1.3], "O73": [-2.09, 0.04, -1.26], "O217": [0.06, -0.78, 2.47], "Al137": [-0.82, -2.02, 1.49], "Al163": [-1.73, -1.82, -1.05], "O188": [0.93, -1.26, -2.47], "O80": [-0.45, 1.93, 2.18], "O223": [2.22, -2.01, 0.4], "O69": [-1.74, 2.68, 0.14], "O119": [3.04, 0.24, -0.82], "O241": [-2.33, -2.6, 0.47], "O185": [1.83, 2.97, 0.68], "O243": [-1.22, 2.58, -2.29], "O67": [0.15, -3.53, 1.4], "O95": [-1.19, -3.22, -2.14], "Al138": [1.56, -3.76, 0.29], "Al159": [0.48, -3.01, -2.86], "Al123": [1.64, -0.47, -3.94], "O205": [1.37, -3.88, -1.51], "Al146": [3.25, 3.22, -0.5], "O116": [3.35, -1.24, -2.95], "Al152": [3.83, 0.44, -2.52], "O96": [4.12, 2.37, -2.24], "O63": [4.81, -2.17, -0.63], "Al140": [4.38, -2.5, -2.37]}, "top, those over 0.1 Å from the start": {"H251": [0.0, 0.0, 0.0], "Al149": [1.62, -0.92, -0.84], "Al164": [0.95, 1.52, 1.21]}, "end, those over 0.1 Å from the start": {"H251": [-0.05, -0.57, -0.07], "O224": [-0.39, -1.49, -0.06], "Al157": [-0.93, 1.42, -0.91], "Al149": [2.27, -1.04, -1.28], "Al164": [0.91, 1.48, 1.13], "Al137": [-0.96, -2.02, 1.61], "Al163": [-1.82, -1.86, -1.09], "O223": [2.26, -1.94, 0.22], "O119": [3.34, 0.36, -0.91], "O241": [-2.47, -2.69, 0.44], "O185": [1.75, 2.97, 0.76], "Al123": [1.43, -0.38, -4.03], "Al146": [3.15, 3.33, -0.29], "O116": [3.44, -1.34, -2.64], "Al152": [4.0, 0.49, -2.63], "O96": [4.22, 2.35, -2.52], "O63": [4.89, -2.25, -0.54], "Al140": [4.58, -2.59, -2.28]}}, "other_routes_in_r²SCAN": ["Its top lies 0.08 eV over the given one's."], "run_times": ["r²SCAN relaxation in our DFT code (250 atoms): 46 s on 16 vCPUs (AMD EPYC).", "r²SCAN single point with a search for lower states in our DFT code, 4 runs (250 atoms): 138 to 918 s each on 16 vCPUs (AMD EPYC, Intel Xeon).", "sketches of the reaction's routes from a model of springs: 3 s on 2 vCPUs (Intel Xeon).", "searches for saddles and their ends with a learned potential, and not DFT (250 atoms): 48 s on one shared H100.", "r²SCAN single point in our DFT code, 4 runs (250 atoms): 57 to 105 s each on 16 vCPUs (AMD EPYC, Intel Xeon, Intel Xeon 6975P-C).", "r²SCAN relaxation of a reaction's end in our DFT code, 8 runs (250 atoms): 98 to 254 s each on 16 vCPUs (AMD EPYC, Intel Xeon).", "r²SCAN elastic band in our DFT code, 2 runs (250 atoms): 1,205 to 1,666 s each on 16 vCPUs (AMD EPYC 9755, Intel Xeon).", "HSE06 relaxation in our DFT code (250 atoms): 357 s on 16 vCPUs (AMD EPYC).", "HSE06 single point with a search for lower states in our DFT code (250 atoms): 613 s on 32 vCPUs (AMD EPYC).", "HSE06 relaxation of a reaction's end in our DFT code (250 atoms): 878 s on 16 vCPUs (Intel Xeon).", "HSE06 relaxation of a reaction's end in our DFT code (250 atoms): 19 s on one H100.", "HSE06 elastic band in our DFT code (250 atoms): 81 s on one H100.", "HSE06 single point with a search for lower states in our DFT code, 3 runs (250 atoms): 38 to 40 s each on one H100.", "HISS single point with a search for lower states in our DFT code, 3 runs (250 atoms): 55 to 61 s each on one H100.", "HISS single point with a search for lower states in our DFT code (250 atoms): 638 s on 32 vCPUs (AMD EPYC).", "r²SCAN displacements of hydrogen in our DFT code, 3 runs (250 atoms): 181 to 279 s each on 16 vCPUs (AMD EPYC, Intel Xeon)."]}